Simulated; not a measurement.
{"formula": "EuMg3Ge3", "space_group": "Cmcm", "property": "altermagnetism and spin splitting", "method": {"name": "r²SCAN", "program": "dft", "known_error": "Its classing of a given order agreed with a second analysis for all 137 antiferromagnets in our tests, so it is as sure as the calculated order and structure."}, "notes": ["These values belong to the calculated collinear order, which may well not be the real one, and another order would have others.", "In the calculated order, spins are opposed in all of the Eu–Eu pairs at 4.08 Å and in none at 4.48 Å. The real crystal's pattern can be another.", "The remaining notes are on the crystal's structure and ground state.", "r²SCAN puts Eu's filled 4f levels too high, which narrows the gap of a compound of divalent Eu or closes it, and its volume can be 5% too small.", "r²SCAN can choose the wrong magnetic order in a metal."], "values": {"is_altermagnet": false, "largest_spin_moment_within_a_sphere_μB": 6.85}, "structure": {"cell": {"a": 4.484, "b": 30.785, "c": 4.531}, "sites": [["Eu", "4c", 0, 0.0551, 0.25], ["Mg", "4c", 0, 0.6462, 0.25], ["Mg", "4c", 0, 0.7499, 0.25], ["Mg", "4c", 0, 0.8531, 0.25], ["Ge", "4c", 0, 0.1984, 0.25], ["Ge", "4c", 0, 0.4025, 0.25], ["Ge", "4c", 0, 0.4823, 0.25]], "relaxed_in": "r²SCAN", "starting_structure": "a calculated one from the Materials Project"}, "ground_state": {"method": "r²SCAN", "program": "dft", "energy_above_hull_meV_per_atom": 10, "magnetic_order": "antiferromagnetic"}, "notes_on_the_results": {"notes": ["It isn't an altermagnet, since an inversion takes one spin's atoms to the other's, which makes the two spins' bands the same at every k-point. None of the orders that were searched is one."]}}